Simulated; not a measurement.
{"formula": "ThRuHg", "space_group": "Cmcm", "property": "Bader charges", "method": {"name": "r²SCAN, with Bader's analysis of the density", "program": "our DFT code", "known_error": "In our tests on over 100 crystals, our DFT code's and VASP's mean charges of an element differed by 0.01 e in the median, and by about 0.3 e at most, in perchlorates, where our DFT code's match a calculation with all the electrons."}, "notes": ["A Bader charge is not an oxidation state: in a salt it's usually smaller, and in an alloy it also counts how the atoms share the space.", "Our own script averages the atoms' charges, and gives any maximum of the density on a bond between two like atoms of a non-metal or metalloid to those atoms.", "Electrons between the atoms, as in an electride, count as an atom's unless the density has a maximum there.", "The values leave out spin–orbit coupling."], "structure": {"cell": {"a": 3.825, "b": 18.115, "c": 3.912}, "sites": [["Th", "4c", 0, 0.0906, 0.25], ["Ru", "4c", 0, 0.4405, 0.25], ["Hg", "4c", 0, 0.2872, 0.25]], "relaxed_in": "r²SCAN", "starting_structure": "a calculated one from the Alexandria database"}, "values": {"mean_charges_e": {"Th": 1.5, "Ru": -1.1, "Hg": -0.4}, "mean_basin_volumes_Å3": {"Th": 22.1, "Ru": 20.3, "Hg": 25.3}}, "ground_state": {"method": "r²SCAN", "program": "our DFT code", "energy_above_hull_meV_per_atom": 0, "magnetic_order": "none"}, "run_times": {"this_property": ["Our DFT code, r²SCAN single point with Bader charges (6 atoms, 630 k-points): 45 s on 4 vCPUs (Intel Xeon)."]}}